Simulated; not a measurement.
{"formula": "K2HgSnSe4", "space_group": "I-42m", "property": "lattice thermal conductivity", "of": {"temperature_K": 300}, "method": {"name": "the phonons' Boltzmann equation with three-phonon, four-phonon and isotope scattering, and wave-like tunnelling between branches, on forces from r²SCAN+rVV10", "program": "The DFT code, phono3py 4.13 and FourPhonon 1.3, with our own scripts for the force constants", "known_error": "In our test of r²SCAN near 300 K on 7 crystals with such strongly damped phonons, it was typically a factor of 1.4 from the measured value, and mostly too low."}, "notes": ["The conductivity is a mean over directions, for the perfect lattice as it is at 0 K, whether or not that survives to this temperature.", "The force constants were fitted to the forces in 140 randomly displaced supercells, with Born charges found by perturbation theory with r²SCAN.", "The strongest bonds set the cubic forces' share, which says little of a loosely held atom.", "The carriers' medians are weighted by the heat that each mode carries, and that of the free path needn't be the product of the other two. These medians follow whichever modes still carry the heat, so more scattering can raise them.", "The carriers' speed along a direction is only its part that way, and the figures that name no direction are of the mean.", "Branches are counted from the lowest at each wavevector.", "The phonons' mesh has 1,458 wavevectors, and a listed mode's share of the heat is that of all its equivalent wavevectors together. The modes nearest Γ also stand for the longer waves that the mesh misses, so their shares, and those of the lowest frequencies, depend on the mesh. The four-phonon rates are sampled at random, so the lifetime and share of a mode that is scattered mostly that way can be far off.", "Tunnelling between branches is in the conductivity, and is left out of the shares of the heat and of the medians.", "Wavevectors q are in the reciprocal axes of the conventional cell.", "The values leave out spin–orbit coupling.", "The remaining notes are on the crystal's structure and ground state.", "The gap in r²SCAN+rVV10 is typically 20 to 30% too narrow, by our tests."], "caution": "Some of these results are doubtful; see the notes after them.", "values": {"conductivity_W_per_m_K": 0.79, "conductivity_by_axis_W_per_m_K": {"a": 0.57, "b": 0.57, "c": 1.2}, "isotopically_pure_conductivity_W_per_m_K": 0.8, "conductivity_in_100_nm_grains_W_per_m_K": 0.64, "conductivity_by_axis_within_one_100_nm_grain_W_per_m_K": {"a": 0.43, "b": 0.43, "c": 1.1}, "frequency_below_which_heat_is_carried_in_100_nm_grains_cm-1": {"50%": 40, "90%": 105}, "percent_of_heat_by_the_lowest_three_branches_in_100_nm_grains": 59, "lattice_thermal_diffusivity_mm2_per_s": 0.56, "isochoric_heat_capacity_MJ_per_m3_K": 1.43, "heat_carriers": {"median_free_path_nm": 10, "median_speed_km_per_s": 1.5, "median_lifetime_ps": 5.8, "percent_of_heat_capacity_that_carries_half_the_heat": 0.98}, "heat_carriers_along_the_best_direction": {"median_speed_km_per_s": 1.4, "median_lifetime_ps": 4.3, "percent_of_heat_capacity_that_carries_half_the_heat": 1.2}, "heat_carriers_along_the_worst_direction": {"median_speed_km_per_s": 1.0, "median_lifetime_ps": 17, "percent_of_heat_capacity_that_carries_half_the_heat": 0.19}, "frequency_below_which_heat_is_carried_cm-1": {"50%": 27, "90%": 91}, "percent_of_heat_by_frequency_cm-1": {"0 to 20": 34, "20 to 40": 26, "40 to 60": 20, "60 to 80": 7, "80 to 100": 5, "100 to 120": 3, "120 to 140": 3, "over 140": 2}, "percent_of_heat_by_branch": {"1": 14, "2": 24, "3": 29, "4": 6, "5": 11, "6": 1, "7 to 24": 15}, "modes_that_carry_the_most_heat": [{"branch": 2, "at": "q = (1/9, 0, 0)", "equivalent_wavevectors": 4, "frequency_cm-1": 8, "speed_km_per_s": 1.6, "lifetime_ps": 150, "percent_of_heat": 4.7}, {"branch": 3, "at": "q = (1/9, 0, 0)", "equivalent_wavevectors": 4, "frequency_cm-1": 13, "speed_km_per_s": 2.7, "lifetime_ps": 38, "percent_of_heat": 3.7}, {"branch": 3, "at": "q = (1/9, 0, 1/9)", "equivalent_wavevectors": 8, "frequency_cm-1": 21, "speed_km_per_s": 3.1, "lifetime_ps": 15, "percent_of_heat": 3.6}, {"branch": 2, "at": "q = (1/9, 0, 1/9)", "equivalent_wavevectors": 8, "frequency_cm-1": 13, "speed_km_per_s": 1.9, "lifetime_ps": 39, "percent_of_heat": 3.5}, {"branch": 3, "at": "q = (0, 0, 1/9)", "equivalent_wavevectors": 2, "frequency_cm-1": 19, "speed_km_per_s": 3.6, "lifetime_ps": 33, "percent_of_heat": 3.3}, {"branch": 1, "at": "q = (1/9, 0, 0)", "equivalent_wavevectors": 4, "frequency_cm-1": 7, "speed_km_per_s": 1.4, "lifetime_ps": 92, "percent_of_heat": 2.5}, {"branch": 2, "at": "q = (1/9, 1/9, 1/9)", "equivalent_wavevectors": 8, "frequency_cm-1": 16, "speed_km_per_s": 1.8, "lifetime_ps": 36, "percent_of_heat": 2.4}, {"branch": 1, "at": "q = (1/9, 0, 1/9)", "equivalent_wavevectors": 8, "frequency_cm-1": 11, "speed_km_per_s": 1.4, "lifetime_ps": 43, "percent_of_heat": 2.1}], "heat_capacity_weighted_anharmonic_linewidth_percent_of_frequency": 5.4, "cubic_forces_at_classical_thermal_displacements_percent_of_harmonic": 23, "four_phonon_percent_of_heat_carrying_phonons_scattering": 15, "tunnelling_percent_of_conductivity": 14}, "structure": {"cell": {"a": 8.007, "c": 6.994}, "sites": [["K", "4c", 0, 0.5, 0], ["Hg", "2a", 0, 0, 0], ["Sn", "2b", 0, 0, 0.5], ["Se", "8i", 0.1743, 0.1743, 0.2685]], "relaxed_in": "r²SCAN+rVV10", "starting_structure": "a measured one from the Crystallography Open Database"}, "ground_state": {"method": "r²SCAN+rVV10", "program": "dft", "energy_above_hull_meV_per_atom": 0, "magnetic_order": "none"}, "notes_on_the_results": {"notes": ["The conductivity would be 17% higher without four-phonon scattering, and unchanged in the relaxation-time approximation.", "Our own correction for the longest sound waves, which phono3py's mesh samples poorly, gives 11% of the conductivity.", "The grains' walls are taken to scatter every phonon. The conductivity in grains includes 0.11 W/(m K) of tunnelling, which was calculated again with the walls' scattering added to the modes' widths. The values by axis within one grain include tunnelling.", "Tunnelling isn't calculated again for the mean values without four-phonon scattering and with one isotope of each element, but is held at 0.11 W/(m K).", "By the fitted force constants, the lowest optical mode at Γ is 36 cm⁻¹, moving the atoms mostly perpendicular to c, with 61% of its kinetic energy on Hg, 20% on Se and 15% on Sn; and the lowest mode of the waves that double the cell, at q = (1/2, 0, 1/2), is 29 cm⁻¹, moving the atoms mostly perpendicular to c, with 83% of its kinetic energy on Hg and 13% on Se. Under 40 cm⁻¹ the fit can be off by tens of cm⁻¹, and can hide a weak instability. A mode can be low because its atoms are heavy, so these shares needn't show which atom is held most loosely.", "At 300 K its phonons are strongly damped. Heat then also shifts their frequencies, which is left out, and can change the value by a third or more.", "A separate calculation of its harmonic spectrum, by frozen waves, found no imaginary mode at its own wavevectors."]}, "run_times": {"this_property": ["Drawing of randomly displaced supercells: 1 s on 4 vCPUs (Intel Xeon).", "r²SCAN+rVV10 single point, 128 runs: from 6 s (32 atoms, 2×2×2 k-mesh) to 24 s (40 atoms, 16 k-points) on 16 vCPUs (AMD EPYC), summing to 28 min.", "r²SCAN+rVV10 single point, 16 runs: from 19 s (24 atoms, 9 k-points) to 23 s (32 atoms, 6 k-points) on 4 vCPUs (AMD EPYC), summing to 5.6 min.", "r²SCAN DFPT permittivity and Born charges with their ground state (8 atoms, 4×4×4 k-mesh, further k-points of its own for the field's response): 21 s on 4 vCPUs (Intel Xeon 6975P-C).", "phono3py and FourPhonon, phonon Boltzmann transport with three-phonon scattering and randomly sampled four-phonon processes, after a fit of force constants to given forces (8 atoms, 1,458 three-phonon q-points): 3.8 min on 16 vCPUs (AMD EPYC).", "Together these used 8.9 vCPU-hours."]}}